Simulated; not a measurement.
{"defect": "Te in place of Si", "place": "2.0 Å into the Si from interface 1, the (001) interface of Si₀.₇₅Ge₀.₂₅ under Si", "stack": "Si₀.₇₅Ge₀.₂₅ on Si(001)", "series": ["an impurity on one Si site of Si (at atom Si140) in a stack of Si₀.₇₅Ge₀.₂₅ on Si(001), by its element"], "model": "The clean cell has 240 atoms and is 12.2 × 12.2 Å in the plane. It repeats 17 Å of Si₀.₇₅Ge₀.₂₅ and 16 Å of Si, with no vacuum. The cell is a coherent (001) superlattice of 17 Å of Si₀.₇₅Ge₀.₂₅ and 16 Å of Si, with Si's r²SCAN lattice constant in the plane (a = 5.444 Å). The Si₀.₇₅Ge₀.₂₅ is compressed by 0.9%. The alloy is quasi-random, with nearly its mean composition in each plane, and its band edges are those of a small cell that was chosen to match larger random ones'. It was built from the ideal lattices, and r²SCAN relaxed its atoms and, with the alloy ordered, its period.", "method": "Plane-wave PAW DFT in our DFT code, with waves that fade out about a cutoff of 510 eV and end at 561, the one k-point (¼, ¼, ¼) and 0.01 eV of Gaussian smearing. The meta-GGA r²SCAN and the screened hybrid HSE06 each relaxed all the atoms, at a fixed lattice. The learned potential PET-MAD, which knows no charge, relaxed 46 starts near this site and proposed 10 forms. Rough neutral single points, and then the relaxed states' orbitals, suggested which charges could be stable with the Fermi level between about -0.3 and 1.1 eV on HSE06's scale below. No charge past ±4 was tried, nor past ±2 in a cell that differs from the clean one only by an O atom or an added H. r²SCAN relaxed the likeliest forms, and some that were built by rule, with the charge +2, +1 or 0. In each charge that it held, it also relaxed any new form among the lowest two that another learned potential found from those forms and 32 or more distortions. That search had two rounds, whose starts and forms are counted together, repeats included. The second had more and other distortions, and handed up to twice as many forms to r²SCAN. HSE06 relaxed the lowest of them and further starts, with the charge +2, +1 or 0. Each charge's lowest state was then solved again, in every functional, with a free spin and a search for lower electronic states. A charge counts only if it stays at the defect. Its periodic images are removed by this study's own solution of Komsa and Pasquarello's model, with a Gaussian charge and a fitted dipole between layers of calculated permittivity, lined up at the far atoms. As a check, HSE06 relaxed each state again in a cell of twice the area, without that search. A layer's band edges are calculated apart, in the same functional on a k-mesh, and lined up by the potential at its inner atoms. They are the bulk material's, and lack a thin layer's confinement, though a monolayer's are those of the lone sheet. A crystal's have r²SCAN's shift from spin–orbit coupling, which nothing else has, and a glass's lie in the tails of its bands. No energy has vibrations or temperature.", "known_errors": "Against 10 measured levels of dangling bonds at Si and SiC under SiO₂, HSE06 was 0.58 eV off on average (28% of the gap). That failed our check, as it did no better between like cases than predicting no change. On Si its +1/0 levels were on average 0.31 eV too low (28%), and its 0/−1 levels 0.13 eV too high (12%). On SiC those of a C adatom over a second-layer C, which may not be the measured centre, were 2.01 eV too high (62%). Against 46 measured levels of main-group defects in bulk crystals, placed in the middle of such stacks' channels, HSE06 gave a value for 43, and was 0.13 eV off on average (7% of the gap). That missed our marks, but beat predicting no change between like cases. Against 24 measured levels of transition metals placed likewise, HSE06 was 0.18 eV off on average (13% of the gap). That passed our check. Against 7 measured valence offsets of heterojunctions, HSE06 was 0.12 eV off on average (23% of their size). That missed our marks, but beat predicting no change between like cases. HSE06's isotropic hyperfine couplings were a median of 22% from 9 measured ones. That missed our marks, but beat predicting no change between like cases. This stack's HSE06 barrier for holes from Si₀.₇₅Ge₀.₂₅ into Si, as a mean over its interfaces, is 0.04 eV (21%) over the median of 4 laboratories' measurements. A 4×4 k-mesh moved r²SCAN's formation energies of seven defects by up to 0.03 eV (about 1%) in a stack on Si that is 12 Å wide, and a Si vacancy's by 0.18 eV (about 5%) in one of 11 Å. The search for forms had one round unless the method says two, and it can miss a lower one, above all in a glass. After one round, a harder search put some charge over 0.1 eV lower in r²SCAN in 18 of 70 random defects, by 0.55 eV on average (19% of those formation energies) and up to 1.3. After two, a third round did so in 8 of 50 others, by 0.47 eV on average (23% of those formation energies) and up to 1.0. A state with fewer than two unpaired electrons had our DFT code's light search for lower electronic states, and its standard one lowered none of 180 such states. In 139 defects, VASP's r²SCAN levels on the same structures differed by 0.02 eV on average (0.8% of the first layer's HSE06 gap).", "conventions": "Edges, levels and orbitals count from each functional's own valence edge of Si₀.₇₅Ge₀.₂₅, where that layer comes nearest to the defect. A formation energy has the Fermi level there, and exchanges atoms with trigonal Te and Si. A solid element has its r²SCAN structure, a dense k-mesh, and no spin unless it's Cr, Mn, Fe, Co or Ni. Atoms keep their numbers in the clean stack. The near atoms' places count from the defect's centre, with z across the layers. Each is at its periodic image nearest that, so a bond may cross the cell's edge. An IAO charge is an atom's charge in our DFT code's intrinsic atomic orbitals. A distortion includes any shift of whole layers against each other, which so small a cell can exaggerate.", "the_site_in_the_clean_stack_in_HSE06": {"atoms": [{"atom": "Si140", "bonds_angstrom": ["Si 2.354", "Si 2.355", "Si 2.359", "Si 2.362"], "bond_angles_degrees": [108.4, 109.5, 109.5, 109.5, 109.8, 110.1], "iao_charge": 0.0}]}, "band_edges_eV": {"HSE06": {"Si₀.₇₅Ge₀.₂₅": {"valence": 0.0, "conduction": 0.91}, "Si": {"valence": -0.26, "conduction": 0.86}}, "HISS": {"Si₀.₇₅Ge₀.₂₅": {"valence": 0.0, "conduction": 1.17}, "Si": {"valence": -0.28, "conduction": 1.12}}, "TASK": {"Si₀.₇₅Ge₀.₂₅": {"valence": 0.0, "conduction": 0.83}, "Si": {"valence": -0.25, "conduction": 0.75}}, "r²SCAN": {"Si₀.₇₅Ge₀.₂₅": {"valence": 0.0, "conduction": 0.57}, "Si": {"valence": -0.24, "conduction": 0.52}}, "G₀W₀ from HSE06, in the bulk crystal, on HSE06's scale, with no like correction to the defect's levels": {"known_error": "G₀W₀'s edges aren't shown to be better than the hybrids'. It has no vertex terms or vibrations, its gap of Si is 1.41 eV, or 26% over the 1.12 measured at room temperature, and a start from r²SCAN made seven crystals' gaps 6 to 15% narrower.", "Si₀.₇₅Ge₀.₂₅": {"valence": -0.55, "conduction": 0.62}, "Si": {"valence": -0.81, "conduction": 0.6}}}, "lowest held charges as the Fermi level rises through the gap of Si₀.₇₅Ge₀.₂₅": {"HSE06": ["+2", "+1", "0"], "HISS": ["+2", "+1", "0"], "TASK": ["+2", "+1", "0"], "r²SCAN": ["+2", "+1", "0"]}, "charge_transition_levels": [{"charges": "+2/+1", "eV": {"HSE06": 0.48, "HISS": 0.73, "TASK": 0.32, "r²SCAN": 0.19}, "against Si₀.₇₅Ge₀.₂₅": {"in the gap": ["HSE06", "HISS", "TASK", "r²SCAN"]}, "in_HSE06": {"both_charges_can_be_the_lowest": true, "mass_weighted_distortion_angstrom_root_u": 0.6, "from the edges of Si₀.₇₅Ge₀.₂₅, eV": {"over_valence": 0.48, "under_conduction": 0.43}, "from the edges of Si, eV": {"over_valence": 0.74, "under_conduction": 0.38}, "at the fixed atoms of charge +2": {"vertical_level_eV": 0.51, "relaxation_energy_eV": 0.03}, "at the fixed atoms of charge +1": {"vertical_level_eV": 0.45, "relaxation_energy_eV": 0.03}, "eV in a cell of twice the area": 0.49}}, {"charges": "+1/0", "eV": {"HSE06": 0.73, "HISS": 1.0, "TASK": 0.62, "r²SCAN": 0.43}, "against Si₀.₇₅Ge₀.₂₅": {"in the gap": ["HSE06", "HISS", "TASK", "r²SCAN"]}, "in_HSE06": {"both_charges_can_be_the_lowest": true, "mass_weighted_distortion_angstrom_root_u": 0.3, "from the edges of Si₀.₇₅Ge₀.₂₅, eV": {"over_valence": 0.73, "under_conduction": 0.18}, "from the edges of Si, eV": {"over_valence": 1.0, "under_conduction": 0.13}, "at the fixed atoms of charge 0": {"vertical_level_eV": 0.73, "relaxation_energy_eV": 0.01}, "eV in a cell of twice the area": 0.76}}], "U = E(q+1) + E(q−1) − 2E(q), in eV, by q": {"+1": {"HSE06": 0.25, "HISS": 0.27, "TASK": 0.3, "r²SCAN": 0.24}}, "charge_states": [{"charge": "+2", "formation_energy_eV": {"HSE06": 1.12, "HISS": 0.8, "r²SCAN": 1.61}, "in_HSE06": {"net_spin_moment_mu_B": 0, "atoms": [{"atom": "Te241", "bonds_angstrom": {"Si150": 2.616, "Si130": 2.62, "Si145": 2.624, "Si125": 2.628}, "bond_angles_degrees": [108.7, 109.1, 109.5, 109.6, 109.9, 110.0], "iao_charge": 0.39}], "new_bonds_angstrom": {"Si125–Te241": 2.63, "Si130–Te241": 2.62, "Si145–Te241": 2.62, "Si150–Te241": 2.62}, "largest_move_of_a_host_atom_angstrom": {"within 5 Å": 0.27, "beyond": 0.04}, "included_correction_for_periodic_images_eV": 0.2, "near_atoms_angstrom": {"Te241": [0.01, 0.0, 0.0], "Si145": [-2.02, -0.68, 1.51], "Si150": [2.03, 0.67, 1.52], "Si130": [0.71, -2.03, -1.49], "Si125": [-0.68, 2.03, -1.52], "Si131": [-1.23, 3.69, 0.04], "Si133": [3.7, 1.22, -0.03], "Si135": [-3.7, -1.24, -0.03], "Si155": [-2.45, 1.25, 2.77], "Si116": [1.26, 2.43, -2.79], "Si156": [1.21, 2.48, 2.77], "Si132": [1.25, -3.71, 0.05], "Si160": [-1.2, -2.49, 2.78], "Ge120": [-1.24, -2.48, -2.77], "Si152": [2.46, -1.27, 2.78], "Si115": [-2.49, 1.24, -2.77], "Si112": [2.49, -1.23, -2.79]}}, "change of HSE06's formation energy in a cell of twice the area, eV": -0.01}, {"charge": "+1", "formation_energy_eV": {"HSE06": 1.6, "HISS": 1.52, "r²SCAN": 1.8}, "in_HSE06": {"net_spin_moment_mu_B": 1, "atoms": [{"atom": "Te241", "bonds_angstrom": {"Si150": 2.635, "Si130": 2.644, "Si145": 2.654, "Si125": 2.673}, "bond_angles_degrees": [108.1, 108.9, 109.7, 109.8, 109.9, 110.4], "iao_charge": 0.3}], "new_bonds_angstrom": {"Si125–Te241": 2.67, "Si130–Te241": 2.64, "Si145–Te241": 2.65, "Si150–Te241": 2.64}, "largest_move_of_a_host_atom_angstrom": {"within 5 Å": 0.32, "beyond": 0.04}, "hirshfeld_spins": {"Si125": 0.1, "Si145": 0.08, "Si130": 0.07, "Si150": 0.06}, "hyperfine_couplings_MHz": [{"atom": "Te241", "isotope": "Te-125", "isotropic": -3900.7, "principal_values": [-3917.6, -3895.6, -3888.8]}, {"atom": "Si125", "isotope": "Si-29", "isotropic": -30.5, "principal_values": [-58.0, -16.8, -16.8]}, {"atom": "Si130", "isotope": "Si-29", "isotropic": -22.1, "principal_values": [-42.3, -12.2, -11.9]}, {"atom": "Si145", "isotope": "Si-29", "isotropic": -14.2, "principal_values": [-37.0, -2.8, -2.7]}], "localised_orbitals": [{"eV": 0.47, "spin": "up", "filling": 1.0, "share_on_the_near_atoms": 0.49, "largest_shares": {"Si125": 0.09, "Si145": 0.08, "Si130": 0.07, "Si150": 0.06}}], "included_correction_for_periodic_images_eV": 0.06, "near_atoms_angstrom": {"Te241": [0.0, 0.0, -0.01], "Si150": [2.04, 0.67, 1.53], "Si130": [0.73, -2.05, -1.5], "Si145": [-2.04, -0.69, 1.54], "Si125": [-0.69, 2.07, -1.55], "Si133": [3.7, 1.22, -0.03], "Si135": [-3.7, -1.23, -0.02], "Si131": [-1.23, 3.7, 0.03], "Si156": [1.22, 2.47, 2.77], "Ge120": [-1.23, -2.48, -2.76], "Si155": [-2.46, 1.25, 2.77], "Si116": [1.25, 2.44, -2.79], "Si152": [2.46, -1.27, 2.77], "Si160": [-1.21, -2.49, 2.77], "Si132": [1.25, -3.72, 0.05], "Si115": [-2.49, 1.25, -2.77], "Si112": [2.49, -1.23, -2.79]}}, "change of HSE06's formation energy in a cell of twice the area, eV": 0.0}, {"charge": "0", "formation_energy_eV": {"HSE06": 2.33, "HISS": 2.53, "r²SCAN": 2.23}, "in_HSE06": {"net_spin_moment_mu_B": 0, "atoms": [{"atom": "Te241", "bonds_angstrom": {"Si150": 2.647, "Si130": 2.661, "Si145": 2.676, "Si125": 2.686}, "bond_angles_degrees": [107.8, 108.9, 109.7, 109.9, 110.2, 110.3], "iao_charge": 0.26}], "new_bonds_angstrom": {"Si125–Te241": 2.69, "Si130–Te241": 2.66, "Si145–Te241": 2.68, "Si150–Te241": 2.65}, "largest_move_of_a_host_atom_angstrom": {"within 5 Å": 0.32, "beyond": 0.04}, "included_correction_for_periodic_images_eV": 0.0, "near_atoms_angstrom": {"Te241": [0.0, 0.0, 0.0], "Si150": [2.05, 0.67, 1.54], "Si130": [0.75, -2.06, -1.51], "Si145": [-2.06, -0.69, 1.56], "Si125": [-0.69, 2.08, -1.55], "Si133": [3.7, 1.21, -0.03], "Si135": [-3.7, -1.23, -0.02], "Si131": [-1.23, 3.7, 0.04], "Si156": [1.22, 2.47, 2.76], "Ge120": [-1.23, -2.48, -2.76], "Si116": [1.25, 2.44, -2.79], "Si155": [-2.46, 1.25, 2.78], "Si160": [-1.21, -2.48, 2.77], "Si152": [2.46, -1.27, 2.77], "Si132": [1.25, -3.72, 0.04], "Si115": [-2.49, 1.25, -2.77], "Si112": [2.5, -1.24, -2.79]}}, "change of HSE06's formation energy in a cell of twice the area, eV": 0.03}], "agreement_of_the_functionals": {"formation_energies_of_one_sign": "3 of 3"}, "run_times": ["r²SCAN relaxation in our DFT code (240 atoms): 38 s on 16 vCPUs (AMD EPYC).", "search of the defect's forms with the learned potential PET-MAD, 2 runs (240 atoms): 127 to 173 s each on 16 vCPUs (Intel Xeon).", "r²SCAN single point with a search for lower states in our DFT code (240 atoms): 121 s on 16 vCPUs (AMD EPYC).", "r²SCAN rough single points on the proposed forms in our DFT code, 2 runs (240 atoms): 45 to 167 s each on 16 vCPUs (AMD EPYC 9755, Intel Xeon 6975P-C).", "r²SCAN relaxation in our DFT code, 12 runs (240 atoms): 9 to 20 s each on one H100.", "relaxations with a learned potential, and not DFT, 6 runs (240 atoms): 4 to 10 s each on one shared H100.", "r²SCAN single point with a search for lower states in our DFT code, 3 runs (240 atoms): 12 to 20 s each on one H100.", "HSE06 relaxation in our DFT code, 2 runs (240 to 480 atoms): 15 to 34 s each on one H200.", "HSE06 single point with a search for lower states in our DFT code (240 atoms): 36 s on one H200.", "HSE06 relaxation in our DFT code, 6 runs (240 to 480 atoms): 15 to 77 s each on one H100.", "HSE06 single point with a search for lower states in our DFT code, 6 runs (240 atoms): 36 to 46 s each on one H100.", "HISS single point with a search for lower states in our DFT code, 3 runs (240 atoms): 57 to 100 s each on one H100.", "HISS single point with a search for lower states in our DFT code (240 atoms): 59 s on one H200.", "TASK single point with a search for lower states in our DFT code, 3 runs (240 atoms): 12 to 20 s each on one H100.", "TASK single point with a search for lower states in our DFT code (240 atoms): 140 s on 16 vCPUs (AMD EPYC)."]}